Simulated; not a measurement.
{"formula": "NiRh9Ir2", "space_group": "P4/mmm", "property": "magnetic moments under pressure", "method": {"name": "r²SCAN, from cells of slightly less and more volume with the shape and atoms relaxed, at 0 K", "program": "dft", "known_error": "In our tests of r²SCAN on three strongly magnetic metals, the net moment's fall with pressure was within 12% of the measured one in two of them, but three times too small in YFe₂, and in 29 crystals whose d ln m/d ln V was 1 or more, another meta-GGA found no magnetic order in half, and typically differed by a factor of two in the rest."}, "notes": ["The values leave out spin–orbit coupling.", "The remaining notes are on the crystal's structure and ground state.", "r²SCAN can give a metal moments that are too large, or that the real one lacks, and can choose the wrong order."], "caution": "The crystal's structure or ground state is in some doubt; see the notes after the results.", "values": {"log_moment_slope_with_log_volume": 3.04, "hydrostatic_bulk_modulus_GPa": 287}, "structure": {"cell": {"a": 3.791, "c": 11.348}, "sites": [["Ni", "1a", 0, 0, 0], ["Rh", "1c", 0.5, 0.5, 0], ["Rh", "2e", 0, 0.5, 0.5], ["Rh", "2h", 0.5, 0.5, 0.3332], ["Rh", "4i", 0, 0.5, 0.1638], ["Ir", "2g", 0, 0, 0.3291]], "relaxed_in": "r²SCAN", "starting_structure": "a calculated one from the Alexandria database"}, "ground_state": {"method": "r²SCAN", "program": "dft", "energy_above_hull_meV_per_atom": 19, "magnetic_order": "antiferromagnetic", "kind_of_order_is_decided_in_this_method": false}, "notes_on_the_results": {"notes": ["With 2% less and more volume (steps of 0.02 in ln V), and the shape and atoms relaxed, in the same magnetic order, the pressure changes by +6.04 and −5.44 GPa, which is a bulk modulus of 287 GPa. Each 1% of volume changes a by 0.33% and c by 0.34%.", "The integral of the spin density's size, which is 0.21 μB per atom, changes by −6.00% when squeezed and by +6.15% when stretched, so d ln m/d ln V is 3.04.", "The remaining notes are on the crystal's structure and ground state.", "The magnetic order is undecided, since the lowest states are too close to rank with confidence."]}, "run_times": {"this_property": ["r²SCAN relaxation in a fixed cell, 5 runs (24 atoms, 324 k-points, spin-polarised): from 71 s (1 step) to 2.4 min (4 steps) on 16 vCPUs (Intel Xeon), summing to 9.4 min."]}}